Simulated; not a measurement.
{"series": "Core levels after adsorption of Si(OEt)4 on the bare (100) faces of group IV", "what_changes": "the crystal", "about": "These values are gathered from the members' own records, and the series may have further members that aren't given here. A pair of members is compared in the methods that have both. The methods disagree on it if two put it in opposite orders, each by more than any stated margin, and it's otherwise too close to tell if one is within that margin. Signs are counted likewise. A percentage is null where the mean size is within the margin. Agreement between methods doesn't show that they're right.", "quantities": [{"quantity": "Si 2p3/2 binding energy from the clean face's vacuum level, in eV", "methods_and_checks": ["Plane-wave PAW DFT in VASP 6.6.1, as the difference of total energies with and without a core hole, corrected on a surface for the hole's periodic images. Each functional takes the same structure, which r²SCAN+rVV10 in our DFT code relaxed, mostly from a learned potential's proposal. Each element's binding energies are tied to one measured line, so the functionals' agreement on their size shows little, and it's their changes between members that test them. The runs have a frozen core, and on our test molecules r²SCAN's 2p shifts of Al, Si, P and S were on average 6 to 7% larger than all-electron PySCF's, by up to 0.6 eV, and some metals' were off by as large a share or more. A small shift whose initial- and final-state parts nearly cancel can be off by a larger one. A member with unlike atoms of an element gives the sort that its note names. Unless the quantity names an element, that atom can be of another element from one member to the next, as the one that binds comes first. Outside metals each face has its own zero, its vacuum level, so a change of binding energy between faces includes that of their potentials, and spectra wouldn't show it as it stands. Members can differ in their site and coverage, and their own records have the known errors."], "members": [{"member": "bare Si(100), with buckled dimers (p(2×2))", "note": "2p3/2 of Si in Si(OEt)4, bonded to 4 O; its sort is unchecked against measurements", "r²SCAN": 108.4, "HSE06": 108.43, "PBEsol": 108.13}, {"member": "bare Ge(100), with buckled dimers (p(2×2))", "note": "2p3/2 of Si in Si(OEt)4, bonded to 4 O; its sort is unchecked against measurements", "r²SCAN": 107.83, "HSE06": 107.85, "PBEsol": 107.59}], "agreement": {"margin": 0.1, "all methods": {"on_each_member's_sign": {"agree": 2, "disagree": 0}, "on_each_pair's_order": {"agree": 1, "disagree": 0}}, "HSE06 against r²SCAN": {"on_each_member's_sign": {"agree": 2, "disagree": 0}, "on_each_pair's_order": {"agree": 1, "disagree": 0}, "mean_difference": 0.025, "mean_absolute_difference_as_percent_of_the_mean_size": 0.0, "mean_absolute_difference_in_changes_between_members_as_percent_of_their_mean_size": 1.8}, "PBEsol against r²SCAN": {"on_each_member's_sign": {"agree": 2, "disagree": 0}, "on_each_pair's_order": {"agree": 1, "disagree": 0}, "mean_difference": -0.255, "mean_absolute_difference_as_percent_of_the_mean_size": 0.2, "mean_absolute_difference_in_changes_between_members_as_percent_of_their_mean_size": 5.3}}}, {"quantity": "shift from free Si(OEt)4's Si bonded to 4 O, in eV", "methods_and_checks": ["Plane-wave PAW DFT in VASP 6.6.1, as the difference of total energies with and without a core hole, corrected on a surface for the hole's periodic images. Each functional takes the same structure, which r²SCAN+rVV10 in our DFT code relaxed, mostly from a learned potential's proposal. Each element's binding energies are tied to one measured line, so the functionals' agreement on their size shows little, and it's their changes between members that test them. The runs have a frozen core, and on our test molecules r²SCAN's 2p shifts of Al, Si, P and S were on average 6 to 7% larger than all-electron PySCF's, by up to 0.6 eV, and some metals' were off by as large a share or more. A small shift whose initial- and final-state parts nearly cancel can be off by a larger one. A member with unlike atoms of an element gives the sort that its note names. Unless the quantity names an element, that atom can be of another element from one member to the next, as the one that binds comes first. Outside metals each face has its own zero, its vacuum level, so a change of binding energy between faces includes that of their potentials, and spectra wouldn't show it as it stands. Members can differ in their site and coverage, and their own records have the known errors."], "members": [{"member": "bare Si(100), with buckled dimers (p(2×2))", "note": "2p3/2 of Si in Si(OEt)4, bonded to 4 O; counted from free Si(OEt)4's Si bonded to 4 O; its sort is unchecked against measurements", "r²SCAN": 0.9, "HSE06": 0.88, "PBEsol": 0.78}, {"member": "bare Ge(100), with buckled dimers (p(2×2))", "note": "2p3/2 of Si in Si(OEt)4, bonded to 4 O; counted from free Si(OEt)4's Si bonded to 4 O; its sort is unchecked against measurements", "r²SCAN": 0.33, "HSE06": 0.3, "PBEsol": 0.23}], "agreement": {"margin": 0.1, "all methods": {"on_each_member's_sign": {"agree": 2, "disagree": 0}, "on_each_pair's_order": {"agree": 1, "disagree": 0}}, "HSE06 against r²SCAN": {"on_each_member's_sign": {"agree": 2, "disagree": 0}, "on_each_pair's_order": {"agree": 1, "disagree": 0}, "mean_difference": -0.025, "mean_absolute_difference_as_percent_of_the_mean_size": 4.1, "mean_absolute_difference_in_changes_between_members_as_percent_of_their_mean_size": 1.8}, "PBEsol against r²SCAN": {"on_each_member's_sign": {"agree": 2, "disagree": 0}, "on_each_pair's_order": {"agree": 1, "disagree": 0}, "mean_difference": -0.11, "mean_absolute_difference_as_percent_of_the_mean_size": 17.9, "mean_absolute_difference_in_changes_between_members_as_percent_of_their_mean_size": 3.5}}}, {"quantity": "O 1s binding energy from the clean face's vacuum level, in eV", "methods_and_checks": ["Plane-wave PAW DFT in VASP 6.6.1, as the difference of total energies with and without a core hole, corrected on a surface for the hole's periodic images. Each functional takes the same structure, which r²SCAN+rVV10 in our DFT code relaxed, mostly from a learned potential's proposal. Each element's binding energies are tied to one measured line, so the functionals' agreement on their size shows little, and it's their changes between members that test them. The runs have a frozen core, and on our test molecules r²SCAN's 2p shifts of Al, Si, P and S were on average 6 to 7% larger than all-electron PySCF's, by up to 0.6 eV, and some metals' were off by as large a share or more. A small shift whose initial- and final-state parts nearly cancel can be off by a larger one. A member with unlike atoms of an element gives the sort that its note names. Unless the quantity names an element, that atom can be of another element from one member to the next, as the one that binds comes first. Outside metals each face has its own zero, its vacuum level, so a change of binding energy between faces includes that of their potentials, and spectra wouldn't show it as it stands. Members can differ in their site and coverage, and their own records have the known errors."], "members": [{"member": "bare Si(100), with buckled dimers (p(2×2))", "note": "1s of O in Si(OEt)4, bonded to C and Si, and to Si of the surface; its sort is unchecked against measurements", "r²SCAN": 538.93, "HSE06": 538.9, "PBEsol": 538.87}, {"member": "bare Ge(100), with buckled dimers (p(2×2))", "note": "1s of O in Si(OEt)4, bonded to C and Si, and to Ge of the surface; its sort is unchecked against measurements", "r²SCAN": 537.93, "HSE06": 537.9, "PBEsol": 537.92}], "agreement": {"margin": 0.1, "all methods": {"on_each_member's_sign": {"agree": 2, "disagree": 0}, "on_each_pair's_order": {"agree": 1, "disagree": 0}}, "HSE06 against r²SCAN": {"on_each_member's_sign": {"agree": 2, "disagree": 0}, "on_each_pair's_order": {"agree": 1, "disagree": 0}, "mean_difference": -0.03, "mean_absolute_difference_as_percent_of_the_mean_size": 0.0, "mean_absolute_difference_in_changes_between_members_as_percent_of_their_mean_size": 0.0}, "PBEsol against r²SCAN": {"on_each_member's_sign": {"agree": 2, "disagree": 0}, "on_each_pair's_order": {"agree": 1, "disagree": 0}, "mean_difference": -0.035, "mean_absolute_difference_as_percent_of_the_mean_size": 0.0, "mean_absolute_difference_in_changes_between_members_as_percent_of_their_mean_size": 5.0}}}, {"quantity": "shift from free Si(OEt)4's O bonded to C and Si, in eV", "methods_and_checks": ["Plane-wave PAW DFT in VASP 6.6.1, as the difference of total energies with and without a core hole, corrected on a surface for the hole's periodic images. Each functional takes the same structure, which r²SCAN+rVV10 in our DFT code relaxed, mostly from a learned potential's proposal. Each element's binding energies are tied to one measured line, so the functionals' agreement on their size shows little, and it's their changes between members that test them. The runs have a frozen core, and on our test molecules r²SCAN's 2p shifts of Al, Si, P and S were on average 6 to 7% larger than all-electron PySCF's, by up to 0.6 eV, and some metals' were off by as large a share or more. A small shift whose initial- and final-state parts nearly cancel can be off by a larger one. A member with unlike atoms of an element gives the sort that its note names. Unless the quantity names an element, that atom can be of another element from one member to the next, as the one that binds comes first. Outside metals each face has its own zero, its vacuum level, so a change of binding energy between faces includes that of their potentials, and spectra wouldn't show it as it stands. Members can differ in their site and coverage, and their own records have the known errors."], "members": [{"member": "bare Si(100), with buckled dimers (p(2×2))", "note": "1s of O in Si(OEt)4, bonded to C and Si, and to Si of the surface; counted from free Si(OEt)4's O bonded to C and Si; its sort is unchecked against measurements", "r²SCAN": 1.37, "HSE06": 1.36, "PBEsol": 1.21}, {"member": "bare Ge(100), with buckled dimers (p(2×2))", "note": "1s of O in Si(OEt)4, bonded to C and Si, and to Ge of the surface; counted from free Si(OEt)4's O bonded to C and Si; its sort is unchecked against measurements", "r²SCAN": 0.37, "HSE06": 0.36, "PBEsol": 0.26}], "agreement": {"margin": 0.1, "all methods": {"on_each_member's_sign": {"agree": 2, "disagree": 0}, "on_each_pair's_order": {"agree": 1, "disagree": 0}}, "HSE06 against r²SCAN": {"on_each_member's_sign": {"agree": 2, "disagree": 0}, "on_each_pair's_order": {"agree": 1, "disagree": 0}, "mean_difference": -0.01, "mean_absolute_difference_as_percent_of_the_mean_size": 1.1, "mean_absolute_difference_in_changes_between_members_as_percent_of_their_mean_size": 0.0}, "PBEsol against r²SCAN": {"on_each_member's_sign": {"agree": 2, "disagree": 0}, "on_each_pair's_order": {"agree": 1, "disagree": 0}, "mean_difference": -0.135, "mean_absolute_difference_as_percent_of_the_mean_size": 15.5, "mean_absolute_difference_in_changes_between_members_as_percent_of_their_mean_size": 5.0}}}, {"quantity": "C 1s binding energy from the clean face's vacuum level, in eV", "methods_and_checks": ["Plane-wave PAW DFT in VASP 6.6.1, as the difference of total energies with and without a core hole, corrected on a surface for the hole's periodic images. Each functional takes the same structure, which r²SCAN+rVV10 in our DFT code relaxed, mostly from a learned potential's proposal. Each element's binding energies are tied to one measured line, so the functionals' agreement on their size shows little, and it's their changes between members that test them. The runs have a frozen core, and on our test molecules r²SCAN's 2p shifts of Al, Si, P and S were on average 6 to 7% larger than all-electron PySCF's, by up to 0.6 eV, and some metals' were off by as large a share or more. A small shift whose initial- and final-state parts nearly cancel can be off by a larger one. A member with unlike atoms of an element gives the sort that its note names. Unless the quantity names an element, that atom can be of another element from one member to the next, as the one that binds comes first. Outside metals each face has its own zero, its vacuum level, so a change of binding energy between faces includes that of their potentials, and spectra wouldn't show it as it stands. Members can differ in their site and coverage, and their own records have the known errors."], "members": [{"member": "bare Si(100), with buckled dimers (p(2×2))", "note": "1s of C in Si(OEt)4, bonded to 2 H, O and C; the mean of 3 at 292.15 and 1 at 292.01 in r²SCAN; its own record has a doubt; its sort is unchecked against measurements. At least one line's energy was slow to settle, probably as electrons drifted into a level that the hole pulls down, so every functional's value may include some or all of that transfer.", "HSE06": 292.15, "PBEsol": 291.99}, {"member": "bare Ge(100), with buckled dimers (p(2×2))", "note": "1s of C in Si(OEt)4, bonded to 2 H, O and C; its sort is unchecked against measurements", "r²SCAN": 291.78, "HSE06": 291.79, "PBEsol": 291.67}]}, {"quantity": "shift from free Si(OEt)4's C bonded to 2 H, O and C, in eV", "methods_and_checks": ["Plane-wave PAW DFT in VASP 6.6.1, as the difference of total energies with and without a core hole, corrected on a surface for the hole's periodic images. Each functional takes the same structure, which r²SCAN+rVV10 in our DFT code relaxed, mostly from a learned potential's proposal. Each element's binding energies are tied to one measured line, so the functionals' agreement on their size shows little, and it's their changes between members that test them. The runs have a frozen core, and on our test molecules r²SCAN's 2p shifts of Al, Si, P and S were on average 6 to 7% larger than all-electron PySCF's, by up to 0.6 eV, and some metals' were off by as large a share or more. A small shift whose initial- and final-state parts nearly cancel can be off by a larger one. A member with unlike atoms of an element gives the sort that its note names. Unless the quantity names an element, that atom can be of another element from one member to the next, as the one that binds comes first. Outside metals each face has its own zero, its vacuum level, so a change of binding energy between faces includes that of their potentials, and spectra wouldn't show it as it stands. Members can differ in their site and coverage, and their own records have the known errors."], "members": [{"member": "bare Si(100), with buckled dimers (p(2×2))", "note": "1s of C in Si(OEt)4, bonded to 2 H, O and C; the mean of 3 at 0.15 and 1 at 0.01 in r²SCAN; counted from free Si(OEt)4's C bonded to 2 H, O and C; its own record has a doubt; its sort is unchecked against measurements. At least one line's energy was slow to settle, probably as electrons drifted into a level that the hole pulls down, so every functional's value may include some or all of that transfer.", "HSE06": 0.11, "PBEsol": 0.0}, {"member": "bare Ge(100), with buckled dimers (p(2×2))", "note": "1s of C in Si(OEt)4, bonded to 2 H, O and C; counted from free Si(OEt)4's C bonded to 2 H, O and C; its sort is unchecked against measurements", "r²SCAN": -0.22, "HSE06": -0.25, "PBEsol": -0.32}]}, {"quantity": "shift from free Si(OEt)4's C bonded to 3 H and C, in eV", "methods_and_checks": ["Plane-wave PAW DFT in VASP 6.6.1, as the difference of total energies with and without a core hole, corrected on a surface for the hole's periodic images. Each functional takes the same structure, which r²SCAN+rVV10 in our DFT code relaxed, mostly from a learned potential's proposal. Each element's binding energies are tied to one measured line, so the functionals' agreement on their size shows little, and it's their changes between members that test them. The runs have a frozen core, and on our test molecules r²SCAN's 2p shifts of Al, Si, P and S were on average 6 to 7% larger than all-electron PySCF's, by up to 0.6 eV, and some metals' were off by as large a share or more. A small shift whose initial- and final-state parts nearly cancel can be off by a larger one. A member with unlike atoms of an element gives the sort that its note names. Unless the quantity names an element, that atom can be of another element from one member to the next, as the one that binds comes first. Outside metals each face has its own zero, its vacuum level, so a change of binding energy between faces includes that of their potentials, and spectra wouldn't show it as it stands. Members can differ in their site and coverage, and their own records have the known errors."], "members": [{"member": "bare Si(100), with buckled dimers (p(2×2))", "note": "1s of C in Si(OEt)4, bonded to 3 H and C; counted from free Si(OEt)4's C bonded to 3 H and C; its sort is unchecked against measurements", "r²SCAN": -0.24, "HSE06": -0.25, "PBEsol": -0.34}, {"member": "bare Ge(100), with buckled dimers (p(2×2))", "note": "1s of C in Si(OEt)4, bonded to 3 H and C; counted from free Si(OEt)4's C bonded to 3 H and C; its sort is unchecked against measurements", "r²SCAN": -0.5, "HSE06": -0.51, "PBEsol": -0.59}], "agreement": {"margin": 0.1, "all methods": {"on_each_member's_sign": {"agree": 2, "disagree": 0}, "on_each_pair's_order": {"agree": 1, "disagree": 0}}, "HSE06 against r²SCAN": {"on_each_member's_sign": {"agree": 2, "disagree": 0}, "on_each_pair's_order": {"agree": 1, "disagree": 0}, "mean_difference": -0.01, "mean_absolute_difference_as_percent_of_the_mean_size": 2.7, "mean_absolute_difference_in_changes_between_members_as_percent_of_their_mean_size": 0.0}, "PBEsol against r²SCAN": {"on_each_member's_sign": {"agree": 2, "disagree": 0}, "on_each_pair's_order": {"agree": 1, "disagree": 0}, "mean_difference": -0.095, "mean_absolute_difference_as_percent_of_the_mean_size": 25.7, "mean_absolute_difference_in_changes_between_members_as_percent_of_their_mean_size": 3.8}}}, {"quantity": "shift from the substrate's own line, of a surface atom that the species has changed, in eV", "methods_and_checks": ["Plane-wave PAW DFT in VASP 6.6.1, as the difference of total energies with and without a core hole, corrected on a surface for the hole's periodic images. Each functional takes the same structure, which r²SCAN+rVV10 in our DFT code relaxed, mostly from a learned potential's proposal. Each element's binding energies are tied to one measured line, so the functionals' agreement on their size shows little, and it's their changes between members that test them. The runs have a frozen core, and on our test molecules r²SCAN's 2p shifts of Al, Si, P and S were on average 6 to 7% larger than all-electron PySCF's, by up to 0.6 eV, and some metals' were off by as large a share or more. A small shift whose initial- and final-state parts nearly cancel can be off by a larger one. A member with unlike atoms of an element gives the sort that its note names. Unless the quantity names an element, that atom can be of another element from one member to the next, as the one that binds comes first. Outside metals each face has its own zero, its vacuum level, so a change of binding energy between faces includes that of their potentials, and spectra wouldn't show it as it stands. Members can differ in their site and coverage, and their own records have the known errors."], "members": [{"member": "bare Si(100), with buckled dimers (p(2×2))", "note": "2p3/2 of surface Si bonded to 3 Si, and to O of the species; its sort is unchecked against measurements", "r²SCAN": 1.05, "HSE06": 1.08, "PBEsol": 0.96}, {"member": "bare Ge(100), with buckled dimers (p(2×2))", "note": "3d5/2 of surface Ge bonded to 3 Ge, and to O of the species; its sort is unchecked against measurements", "r²SCAN": 0.52, "HSE06": 0.58, "PBEsol": 0.45}], "agreement": {"margin": 0.1, "all methods": {"on_each_member's_sign": {"agree": 2, "disagree": 0}, "on_each_pair's_order": {"agree": 1, "disagree": 0}}, "HSE06 against r²SCAN": {"on_each_member's_sign": {"agree": 2, "disagree": 0}, "on_each_pair's_order": {"agree": 1, "disagree": 0}, "mean_difference": 0.045, "mean_absolute_difference_as_percent_of_the_mean_size": 5.7, "mean_absolute_difference_in_changes_between_members_as_percent_of_their_mean_size": 5.7}, "PBEsol against r²SCAN": {"on_each_member's_sign": {"agree": 2, "disagree": 0}, "on_each_pair's_order": {"agree": 1, "disagree": 0}, "mean_difference": -0.08, "mean_absolute_difference_as_percent_of_the_mean_size": 10.2, "mean_absolute_difference_in_changes_between_members_as_percent_of_their_mean_size": 3.8}}}]}